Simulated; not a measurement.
{"formula": "Ba3PbBr8", "space_group": "I4/mmm", "property": "refractive index and optical absorption", "method": {"name": "r²SCAN+rVV10 by independent particles, moved to HSE06's gap, without excitons, local fields, phonons or spin–orbit coupling", "program": "dft", "known_error": "In our tests on 54 crystals with direct gaps over 1.2 eV, it missed the refractive index measured below the gap by 3% on average, while Abbe numbers were about a quarter too high, and absorption near the edge was often only half the measured."}, "notes": ["If p, d or f levels of Pb form a band edge, spin–orbit coupling mixes them, which can brighten a weak or forbidden transition, though not one that parity forbids, and can shrink the spread between polarisations.", "The onsets share the error of HSE06's gap. In our tests on ten halides of Tl or Pb, HSE06 without spin–orbit coupling missed the measured gap by 0.3 eV on average, either way.", "In our tests on five halides of Tl or Pb, HSE06's gap with the coupling was 0.4 to 1.0 eV narrower than the measured one.", "The remaining notes are on the crystal's structure and ground state.", "Without spin–orbit coupling, the gap in r²SCAN+rVV10 of a halide of Tl or Pb is typically about 10% too narrow.", "With spin–orbit coupling a gap in r²SCAN+rVV10 is usually too narrow, so it needn't be nearer the real one than the gap without."], "caution": "Some of these results are doubtful; see the notes after them.", "values": {"refractive_index_at_long_wavelengths": 1.91, "electronic_permittivity": 3.64, "refractive_index_at_589_nm": 1.96, "birefringence_at_long_wavelengths": 0.001, "birefringence_at_589_nm": 0.002, "abbe_number": 24, "onset_of_direct_absorption_at_1_per_μm_eV": 4.8, "onset_above_band_gap_eV": 0.16, "onset_of_direct_absorption_at_10_per_μm_eV": 4.96, "direct_absorption_at_589_nm_per_μm": 0, "efficiency_of_an_ideal_solar_cell_0.5_μm_thick_by_direct_absorption_percent": 0.0}, "structure": {"cell": {"a": 7.578, "c": 15.139}, "sites": [["Ba", "2a", 0, 0, 0], ["Ba", "4d", 0, 0.5, 0.25], ["Pb", "2b", 0, 0, 0.5], ["Br", "16m", 0.2442, 0.2442, 0.3776]], "relaxed_in": "r²SCAN+rVV10", "starting_structure": "a calculated one, made by putting other elements into a structure from the Materials Project or the Crystallography Open Database and relaxing it with the learned potential PET-OMat"}, "ground_state": {"method": "r²SCAN+rVV10", "program": "dft", "energy_above_hull_meV_per_atom": 35, "magnetic_order": "none"}, "notes_on_the_results": {"notes": ["Every transition is moved up by 0.64 eV, which makes the least direct gap 4.68 eV, as in HSE06. The band gap in HSE06 is 4.65 eV, and without phonons nothing is absorbed between the two.", "The transition across r²SCAN+rVV10's least direct gap, at Γ, is forbidden or nearly so: its Kane energy 2|p|²/m is under 0.01 eV. The first transition at that point whose mean Kane energy is 1 eV or more lies 0.33 eV higher.", "Some polarisation reaches 1 per μm at 4.79 eV, and at 4.89 eV all of them do, a spread of 0.09 eV. By axis, it is first reached at 4.79 eV across c and 4.89 eV along c.", "Up to 12 eV, the mean ε₂, smoothed by 0.1 eV, has peaks of 5.5 at 5.4 eV, 4.4 at 6.7 eV and 5.5 at 8.1 eV.", "Spin–orbit coupling, which is left out, narrows the least direct gap by 0.81 eV, and may move the onsets by as much."]}, "run_times": {"this_property": ["HSE06 single point with band energies (12 atoms, 16 k-points, bands at 5 k-points): 21 s on 16 vCPUs (Intel Xeon).", "r²SCAN+rVV10 single point with independent-particle optics (12 atoms, 36 k-points, 18-point k-mesh for the optics, 139 bands, k·p interpolation between the k-points): 59 s on 4 vCPUs (Intel Xeon).", "r²SCAN+rVV10 single point with independent-particle optics (12 atoms, 36 k-points, 1 k-point for the optics, 50 empty bands): 29 s on 4 vCPUs (Intel Xeon).", "Together these used 11 vCPU-minutes."]}}